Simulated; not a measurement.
{"formula": "Cu2MgSiTeSe3", "space_group": "Cm", "property": "surface energy and band edges", "of": {"face": "(1 1 0)", "terminations": ["half a plane of Mg, with Te at 0.72 Å beneath it as cut", "half a plane of Mg, with Se at 0.72 Å beneath it as cut"]}, "method": {"name": "r²SCAN on a slab, with HSE06 for the band edges that are marked so", "program": "dft", "known_error": "In our tests on ten faces, ionisation energies were on average 0.4 eV off in HSE06 and 0.8 in r²SCAN, and up to 1.1 and 1.7 too low (MgO), and seven faces' affinities 0.3 and 0.4 eV off on average, and up to 0.9 and 1.2; the surface energy is untested."}, "notes": ["The cut leaves half of one plane on each side, and a face that ends in a whole plane can have very different values.", "The cut breaks 4.2 Mg–Se (2.59 to 2.61 Å), 2.8 Cu–Se (2.43 Å), 2.8 Cu–Te (2.55 Å) and 1.4 Mg–Te (2.79 Å) bonds per nm², for the two new faces together.", "The slab's two sides differ, so its energy and stress are their means, and any pair of numbers is in the order of the terminations.", "The slab is bare and stoichiometric. A learned potential (PET-OMat) chose its cut and starting positions, from which r²SCAN relaxed it, with its middle held. A reconstruction may have been missed.", "The values leave out spin–orbit coupling.", "The remaining notes are on the crystal's structure and ground state.", "r²SCAN puts Cu's and Ag's filled d levels too high, so such a compound's gap is typically 0.6 to 1.1 eV too narrow, and can close."], "caution": "Some of these results are doubtful; see the notes after them.", "structure": {"cell": {"a": 8.221, "b": 8.182, "c": 6.846, "beta": 125.95}, "sites": [["Cu", "4b", 0, 0.2374, 0], ["Mg", "2a", 0.4959, 0, 0.4671], ["Si", "2a", 0.9797, 0, 0.4823], ["Te", "2a", 0.3571, 0, 0.7535], ["Se", "2a", 0.885, 0, 0.7397], ["Se", "4b", 0.3611, 0.2746, 0.2292]], "relaxed_in": "r²SCAN", "starting_structure": "a calculated one from the Open Quantum Materials Database", "slab": {"atoms": 64, "thickness_A": 20.7, "surface_cell": {"a": 6.85, "b": 10.74, "gamma": 100.8}}}, "values": {"mean_surface_energy_J_per_m2": 0.46, "ionisation_energy_eV": [5.16, 5.5], "electron_affinity_eV": [4.04, 4.38], "ionisation_energy_hse06_eV": [5.71, 6.08], "electron_affinity_hse06_eV": [3.93, 4.3], "mean_tensile_surface_stress_averaged_over_directions_N_per_m": -0.2, "outer_atoms_move_out_from_slab_middle_A": [{"Mg": -2.07}, {"Mg": -1.99}]}, "ground_state": {"method": "r²SCAN", "program": "dft", "energy_above_hull_meV_per_atom": 49, "magnetic_order": "none"}, "notes_on_the_results": {"notes": ["Relaxing forms new Cu–Mg bonds of 2.56 Å.", "It moves Mg atoms by up to 2.4 Å, so the values are of a face that has rearranged, and may no longer end as it was cut."]}, "run_times": {"this_property": ["The learned potential PET-OMat, first guess at the structure, which DFT may not use (8 atoms): 12 s on 4 vCPUs (AMD EPYC).", "The learned potential PET-OMat, screening and relaxations of candidate slabs, 3 runs (at most 128 atoms): from 57 s (1 face) to 3.0 min (13 faces) on 16 vCPUs (AMD EPYC), summing to 5.0 min.", "r²SCAN single point, 19 runs: from 13 s (32 atoms, 16 k-points, cell with vacuum) to 6.0 min (64 atoms, 48 k-points, cell with vacuum) on 16 vCPUs, summing to 33 min.", "r²SCAN single point, 6 runs: from 14 s (8 atoms, 80 k-points) to 63 s (24 atoms, 16 k-points, cell with vacuum) on 4 vCPUs (Intel Xeon), summing to 3.9 min.", "r²SCAN relaxation in a fixed cell (24 atoms, 9 k-points, cell with vacuum, 4 steps): 34 s on 4 vCPUs (AMD EPYC 9R45).", "r²SCAN relaxation in a fixed cell, 5 runs (cell with vacuum): from 35 s (32 atoms, 9 k-points, 4 steps) to 87 s (48 atoms, 6 k-points, 6 steps) on 16 vCPUs, summing to 4.8 min.", "r²SCAN single point with band energies, 3 runs (cell with vacuum): from 40 s (32 atoms, 16 k-points, bands at 38 k-points) to 3.3 min (64 atoms, 6 k-points, bands at 17 k-points) on 16 vCPUs, summing to 5.1 min.", "r²SCAN single point with band energies, 2 runs (8 atoms, bands at 1 k-point): 10 s (45 k-points) and 14 s (75 k-points) on 4 vCPUs (Intel Xeon).", "HSE06 single point with band energies (8 atoms, 75 k-points, bands at 4 k-points): 34 s on 16 vCPUs (AMD EPYC).", "HSE06 single point, 3 runs (cell with vacuum): from 86 s (24 atoms, 9 k-points) to 2.7 min (48 atoms, 4 k-points) on 16 vCPUs (Intel Xeon), summing to 6.5 min.", "Together these used 15 vCPU-hours.", "These runs were for 5 cuts of its faces together."]}}